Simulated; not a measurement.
{"formula": "Sc3Pd2CuAl3", "space_group": "P-62m", "property": "Bader charges", "method": {"name": "r²SCAN, with Bader's analysis of the density", "program": "our DFT code", "known_error": "In our tests on over 100 crystals, our DFT code's and VASP's mean charges of an element differed by 0.01 e in the median, and by about 0.3 e at most, in perchlorates, where our DFT code's match a calculation with all the electrons."}, "notes": ["A Bader charge is not an oxidation state: in a salt it's usually smaller, and in an alloy it also counts how the atoms share the space.", "Our own script averages the atoms' charges, and gives any maximum of the density on a bond between two like atoms of a non-metal or metalloid to those atoms.", "Electrons between the atoms, as in an electride, count as an atom's unless the density has a maximum there."], "structure": {"cell": {"a": 7.212, "c": 3.414}, "sites": [["Sc", "3f", 0.4047, 0, 0], ["Pd", "2d", "1/3", "2/3", 0.5], ["Cu", "1a", 0, 0, 0], ["Al", "3g", 0.7476, 0, 0.5]], "relaxed_in": "r²SCAN", "starting_structure": "a calculated one from the Open Quantum Materials Database"}, "values": {"mean_charges_e": {"Sc": 1.57, "Pd": -2.15, "Cu": -2.52, "Al": 0.7}, "mean_basin_volumes_Å3": {"Sc": 11.1, "Pd": 27.0, "Cu": 25.0, "Al": 13.9}}, "ground_state": {"method": "r²SCAN", "program": "our DFT code", "energy_above_hull_meV_per_atom": 4, "magnetic_order": "none"}, "run_times": {"this_property": ["Our DFT code, r²SCAN single point with Bader charges (9 atoms, 686 k-points): 33 s on 4 vCPUs (AMD EPYC)."]}}